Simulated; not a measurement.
{"formula": "BaSi4O9", "space_group": "P321", "property": "point defect", "of": {"defect": "Ba vacancy"}, "method": {"name": "HSE06 supercell at one k-point, with the atoms held where r²SCAN left them after a search in PBEsol, and corrected for its size", "program": "VASP 6.6.1, with our DFT code for the band gap and the permittivities, and pydefect 0.10.1 for the correction", "known_error": "This sort of defect wasn't checked systematically, but donors' levels deeper than 0.1 eV were 0.3 eV from measured ones on average, and anion vacancies' 0.5 eV; it binds localised holes less deeply than our study in r²SCAN, by up to 2 eV in the widest gaps."}, "notes": ["Charges from +2 to −2 were calculated, in a supercell of 126 atoms whose images lie 11.3 Å apart. There, at one mean-value k-point, away from Γ, VASP relaxed 45 defect structures with PBEsol, and then, with r²SCAN, the best at each charge that the defect held. A relaxation stops, often at its first step in the second functional, once it is predicted to gain under 4 meV more in the first or 8 meV in the second, and that gain is counted. One that runs out of steps may have up to 50 meV left. The size correction (after Kumagai and Oba) uses a static permittivity of 8.3 to 9.2 by axis.", "Only the nearest neighbours are listed, so longer bonds may be left out.", "The remaining notes are on the crystal's structure and ground state.", "The measured crystal that matches it was made under high pressure, and may be only metastable at normal pressure.", "A real form can lie above another if it is made at high pressure or temperature. DFT can also misrank two forms, as r²SCAN puts rutile above anatase, and hcp Co above bcc.", "The gap in r²SCAN is typically 20 to 30% too narrow, by our tests."], "caution": "Some of these results are doubtful; see the notes after them.", "values": {"host_band_gap_eV": 6.45, "stable_charges": null, "transition_levels": [{"charges": "+2/0", "above_valence_band_eV": null, "below_conduction_band_eV": null}, {"charges": "0/-2", "above_valence_band_eV": 1.24, "below_conduction_band_eV": 5.21}]}, "structure": {"cell": {"a": 11.266, "c": 4.487}, "sites": [["Ba", "3e", 0.3343, 0, 0], ["Si", "1a", 0, 0, 0], ["Si", "2d", "1/3", "2/3", 0.9032], ["Si", "3f", 0.8188, 0, 0.5], ["Si", "6g", 0.1477, 0.6649, 0.4125], ["O", "3f", 0.5289, 0, 0.5], ["O", "6g", 0.0713, 0.1491, 0.7657], ["O", "6g", 0.1114, 0.7863, 0.33], ["O", "6g", 0.186, 0.6018, 0.1308], ["O", "6g", 0.2586, 0.7406, 0.6759]], "relaxed_in": "r²SCAN", "starting_structure": "a measured one from the Crystallography Open Database"}, "ground_state": {"method": "r²SCAN", "program": "our DFT code", "energy_above_hull_meV_per_atom": 30, "magnetic_order": "none"}, "notes_on_the_results": {"notes": ["VASP then ran HSE06 on four of the defect's structures and on the perfect cell, with the atoms held. Those are the states that were stable in r²SCAN or might become so, and the hybrid hasn't tested any other charge. The valence-band top is the perfect cell's highest level, moved by r²SCAN's step from its k-point to the true top, and the gap of 6.5 eV is HSE06's by our DFT code.", "As the Fermi level rises through the gap, the defect's charge seems to go from +2 to 0, then −2. (+2/0) isn't settled: at a charge of +1, its electron might trap itself in so polar a crystal, and no distortion that would trap it was calculated. Whatever that state's energy, the charges +2 and 0 cross 0.50 eV above the valence-band top and 5.95 eV below the conduction-band bottom. The charge of 0 may not be stable at all, since the state at a charge of +1 may lie lower. (0/−2) lies 1.24 eV above the valence-band top and 5.21 eV below the conduction-band bottom. It takes more than one electron at once (negative U), and there the charge −1 lies 0.16 eV higher.", "Counting from the valence-band top, the study from r²SCAN's energies, in the same gap, has (+2/−1) unsettled at 0.40 eV; (−1/−2) at 2.02 eV. That study's energy at a charge of −1 isn't plain r²SCAN's, whose self-interaction tends to spread a carrier. The trapped hole's energy is taken from its orbital, as calculated in the same structure without that carrier.", "At a charge of −2, its 10 nearest O (at first 2.74 to 3.14 Å away) move about 0.05 Å outwards. At a charge of 0, its 10 nearest O (at first 2.74 to 3.14 Å away) move about 0.05 Å outwards, and two O have formed a bond of 1.51 Å. At a charge of +2, one O atom nearby moves 1.1 Å, and then has 1 O at 1.47 Å and 1 Si at 1.67 Å, while 4 other O atoms move 0.6 to 0.9 Å, and 4 atoms have between them formed 2 O–O bonds of 1.47 to 1.50 Å.", "At a charge of 0, HSE06 leaves a force of 0.9 eV/Å, net of any in the perfect cell, on an atom, so that state might gain up to some tenths of an eV by relaxing. With self-interaction taken out, the study in r²SCAN traps a hole 2.02 eV from the valence-band top, at a charge of −1. Methods can differ by half an eV or more on such a carrier, even on one structure.", "At a charge of +2 and +1 at least one starting structure didn't settle, or rearranged the whole cell, and is left out. At a charge of 0 or above, the vacancy's holes can bond the anions around it in many ways. So further starting structures brought those anions together, or moved one towards the empty site. The most promising new structures, if any, were also relaxed in r²SCAN, and count where it finds them clearly lower. A still lower one isn't ruled out.", "HSE06 often makes so wide a gap too narrow, by a few tenths of an eV or, in the widest, by over 2 eV, so levels may lie further from one edge or both than is given, and one just inside the true gap may be missed.", "The remaining notes are on the crystal's structure and ground state.", "The crystal's relaxation began in space group P3 with 42 atoms in the primitive cell, and ended within 0.03 Å of the higher symmetry of space group P321.", "Another structure of this formula, one from the Materials Project in space group P-6c2, lies 21 meV per atom below the crystal."]}, "run_times": {"this_property": ["Our DFT code, r²SCAN single point (42 atoms, 20 k-points): 67 s on 4 vCPUs (AMD EPYC 7R43).", "Our DFT code, HSE06 single point with band energies (42 atoms, 20 k-points, bands at 1 k-point): 3.0 min on 16 vCPUs (AMD EPYC).", "Our DFT code, r²SCAN single point with band energies (42 atoms, 45 k-points, bands at 4 k-points): 14 s on 16 vCPUs (AMD EPYC).", "Our DFT code, r²SCAN DFPT Γ-point phonons, permittivity and Born charges with their ground state (42 atoms, 20 k-points, further k-points of its own for the field's response): 2.5 min on 16 vCPUs (AMD EPYC).", "pydefect, finite-size charge corrections, 45 runs: 2 to 4 s each on 4 vCPUs, summing to 2.2 min.", "Its runs, timed or not, include those on the perfect crystal, and the semilocal search for the defect's structures."]}}